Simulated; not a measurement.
{"material": "amorphous Ge₃₈Si₂₅Te₂₉Se₈", "family": "selector and phase-change alloys", "design": {"base": "Ge", "second": "Te", "second_percent": 29, "third": "Si", "third_percent": 25, "fourth": "Se", "fourth_percent": 8}, "nominal_atomic_percent": {"Ge": 38.0, "Se": 8.0, "Si": 25.0, "Te": 29.0}, "method": "One cell of this glass, which learned potentials quenched from the melt and DFT then relaxed. One cell's values scatter about the glass's. The melts were cooled under a load, which was chosen to bring six trial glasses near their measured densities. So fast a quench leaves more disorder than a real glass has, and the composition may really crystallise or unmix. VASP then calculated the cells in r²SCAN+rVV10 at one k-point, without spin. A cell counts as relaxed if no force is over 0.15 eV/Å. A learned potential proposes how the ions follow a strain or a field, and directions in which it slides are pinned. That can leave one cell's modulus a fifth too high. The moduli are Voigt's averages, an upper bound. Neighbours are counted within 0.4 Å of the sum of their covalent radii but not across four-membered rings, and their means are over the atoms. The mean bond length averages each kind of bond's median. The formation energy is from the elements' crystals and molecules, whose runs had their own cutoff and k-meshes, with no correction. The electrons' responses are plain r²SCAN's. The spectrum is of independent electrons on a finer mesh, with the empty bands raised by HSE06's shift. Tauc's line is fitted where α is 100,000 to 400,000 per cm. The index is at 1550 nm, from that spectrum alone. The index leaves out the defects' absorption, below the Tauc gap or under 0.25 eV in r²SCAN. A nearly gapless cell's index can be a fifth from the others'.", "check_against_measurements": {"summary": "Against measurements on chalcogenide films and glasses, this method's mean error, and its root-mean-square error in a change, were: density 3% low and 4% (32 cases, and 1 with no value); Young's modulus 14% low and 20% (32 cases); index 7% high and 11% (18 cases); dielectric constant κ 4% high and 24% (8 cases, and 2 with no value); Tauc gap 22% low and 29% (27 cases). Over amorphous materials of all sorts, they were 1% high and 2% for 50 bond lengths, and 1% high and 13% for 53 coordination numbers. Between like materials the Tauc gap did no better than predicting no change. There were too few cases to judge dielectric constant κ. No formation energy or thermal conductivity was compared.", "properties": {"density": {"bar": "met", "least_change_taken_as_resolved": "10%"}, "Young's modulus": {"bar": "missed, with an error in a change of 20%, against a bar of 13% and 44% for predicting no change", "least_change_taken_as_resolved": "22%"}, "refractive index": {"bar": "missed, with an error in a change of 11%, against a bar of 3.5% and 22% for predicting no change", "least_change_taken_as_resolved": "13%"}, "mean bond length": {"bar": "missed, with an error in a change of 2.7% among films, against a bar of 2% and 22% for predicting no change", "least_change_taken_as_resolved": "4%"}, "mean coordination number": {"bar": "missed, with an error in a change of 13% (15% among films), against a bar of 10% and 69% for predicting no change", "least_change_taken_as_resolved": "17%"}}, "failed": {"Tauc gap, between like materials": "an error in a change of 29%, against a bar of 9% and 24% for predicting no change"}}, "atoms_in_the_cell": {"Ge": 38, "Se": 8, "Si": 25, "Te": 29}, "density_g_per_cm3": 4.712, "youngs_modulus_gpa": 45.071, "mean_coordination": 3.32, "mean_bond_length_angstrom": 2.52, "formation_energy_ev_per_atom": 0.054, "refractive_index": 4.243, "tauc_gap_ev": 0.615, "bulk_modulus_gpa": 33.369, "shear_modulus_gpa": 17.676, "hse06_gap_between_levels_at_gamma_ev": 0.58, "failures": ["It gave no response to a field. Its gap in r²SCAN is under 0.25 eV, which is too narrow for a finite field."], "structure_from_the_learned_potential": {"cubic_cell_side_angstrom": 14.052, "positions_angstrom": {"Ge": [[13.366, 3.634, 10.066], [7.097, 7.813, 12.037], [1.89, 2.994, 12.425], [5.226, 0.57, 12.813], [1.342, 10.039, 13.799], [9.854, 0.446, 13.153], [5.665, 10.86, 8.887], [9.151, 12.092, 9.68], [9.622, 0.375, 9.079], [0.406, 8.789, 9.965], [7.528, 2.938, 6.388], [3.756, 3.88, 13.854], [4.878, 7.087, 11.255], [7.286, 10.18, 12.525], [13.27, 3.345, 3.794], [8.399, 12.991, 0.585], [12.098, 9.526, 2.243], [1.115, 5.379, 9.718], [11.968, 0.979, 8.284], [9.409, 10.992, 13.529], [5.418, 10.723, 0.034], [3.638, 3.84, 2.29], [0.448, 8.217, 12.43], [13.387, 4.736, 0.066], [5.386, 10.218, 4.067], [5.869, 13.091, 0.521], [9.396, 4.165, 5.14], [4.166, 9.261, 10.184], [6.645, 0.005, 10.969], [1.314, 6.357, 13.764], [12.312, 1.43, 12.902], [7.851, 7.269, 4.439], [5.437, 5.368, 2.935], [2.175, 9.428, 2.074], [13.479, 4.715, 5.974], [11.763, 10.136, 13.971], [6.521, 3.756, 8.533], [3.835, 6.304, 13.475]], "Se": [[2.42, 8.678, 8.681], [12.534, 13.412, 2.076], [4.569, 2.512, 9.064], [2.466, 12.774, 9.15], [9.751, 9.192, 2.536], [3.625, 9.52, 5.619], [8.055, 13.108, 6.258], [10.506, 12.176, 11.657]], "Si": [[4.648, 9.317, 1.895], [8.903, 12.977, 2.929], [1.245, 11.322, 3.412], [7.567, 7.512, 8.366], [6.475, 2.106, 4.346], [7.812, 0.887, 7.595], [5.27, 12.617, 4.084], [5.316, 7.113, 1.222], [5.789, 0.572, 8.836], [2.234, 11.384, 5.581], [8.694, 1.262, 11.112], [3.814, 13.09, 5.8], [7.295, 9.7, 7.519], [13.11, 7.437, 3.001], [12.883, 11.503, 3.367], [4.311, 1.819, 3.438], [7.216, 13.885, 4.254], [0.984, 12.016, 7.547], [7.478, 9.614, 5.135], [4.484, 12.82, 8.04], [4.396, 13.771, 2.318], [7.013, 11.718, 10.668], [1.171, 7.209, 1.995], [10.69, 0.428, 2.895], [9.303, 10.851, 4.065]], "Te": [[8.307, 3.709, 10.505], [9.005, 7.254, 10.427], [0.389, 2.366, 0.559], [9.23, 6.656, 6.7], [2.737, 0.489, 12.239], [5.374, 6.425, 5.261], [7.658, 6.829, 0.304], [10.314, 2.242, 1.182], [11.67, 3.705, 7.916], [7.693, 3.832, 2.859], [5.351, 6.182, 8.685], [13.154, 7.396, 5.546], [6.109, 2.794, 13.772], [13.265, 10.95, 8.994], [11.834, 5.292, 2.334], [2.029, 13.12, 1.724], [12.989, 6.858, 9.085], [1.628, 4.346, 7.325], [3.414, 10.886, 12.289], [11.925, 7.947, 12.613], [9.75, 10.162, 8.084], [13.655, 0.984, 10.344], [1.859, 5.314, 3.585], [11.624, 4.0, 12.121], [2.812, 1.348, 5.422], [11.052, 1.829, 4.955], [13.63, 11.806, 13.123], [11.425, 11.36, 5.438], [13.742, 13.973, 6.516]]}}, "structure_relaxed_by_dft": {"cubic_cell_side_angstrom": 14.005, "positions_angstrom": {"Ge": [[13.247, 3.643, 10.178], [7.217, 7.75, 12.006], [1.85, 3.09, 12.428], [5.158, 0.525, 12.731], [1.373, 9.988, 13.737], [9.833, 0.418, 13.005], [5.644, 10.766, 8.835], [9.144, 12.047, 9.591], [9.601, 0.394, 8.997], [0.35, 8.816, 9.982], [7.425, 2.936, 6.356], [3.816, 3.898, 13.786], [4.987, 7.054, 11.23], [7.306, 10.122, 12.471], [13.134, 3.342, 3.797], [8.401, 12.969, 0.547], [12.058, 9.462, 2.225], [1.014, 5.471, 9.717], [11.993, 0.971, 8.29], [9.406, 10.965, 13.466], [5.41, 10.651, 0.015], [3.598, 3.829, 2.26], [0.537, 8.127, 12.395], [13.169, 4.873, 0.062], [5.36, 10.189, 4.052], [5.845, 13.032, 0.496], [9.341, 4.142, 5.159], [4.136, 9.196, 10.183], [6.58, 13.954, 10.892], [1.43, 6.142, 13.587], [12.242, 1.44, 13.14], [7.904, 7.281, 4.384], [5.425, 5.337, 2.919], [2.202, 9.334, 2.036], [13.364, 4.747, 5.973], [11.72, 10.009, 13.889], [6.385, 3.665, 8.524], [3.935, 6.348, 13.416]], "Se": [[2.344, 8.659, 8.689], [12.477, 13.373, 2.022], [4.442, 2.404, 9.121], [2.464, 12.785, 9.091], [9.704, 9.157, 2.567], [3.63, 9.502, 5.665], [7.98, 13.031, 6.243], [10.492, 12.153, 11.583]], "Si": [[4.668, 9.238, 1.888], [8.844, 12.924, 2.902], [1.26, 11.232, 3.367], [7.602, 7.472, 8.317], [6.428, 2.085, 4.29], [7.743, 0.886, 7.544], [5.205, 12.574, 4.053], [5.436, 7.085, 1.199], [5.735, 0.525, 8.763], [2.19, 11.319, 5.551], [8.606, 1.226, 11.034], [3.754, 13.044, 5.762], [7.301, 9.645, 7.463], [13.081, 7.366, 2.943], [12.862, 11.451, 3.288], [4.285, 1.79, 3.352], [7.154, 13.819, 4.234], [0.965, 12.034, 7.497], [7.461, 9.598, 5.102], [4.47, 12.715, 7.96], [4.33, 13.693, 2.269], [7.025, 11.633, 10.595], [1.181, 7.101, 1.886], [10.627, 0.405, 2.878], [9.288, 10.854, 4.065]], "Te": [[8.207, 3.685, 10.465], [9.1, 7.281, 10.335], [0.475, 2.61, 0.721], [9.269, 6.616, 6.672], [2.651, 0.533, 12.26], [5.395, 6.512, 5.211], [7.815, 6.792, 0.343], [10.25, 2.229, 1.161], [11.596, 3.667, 7.941], [7.672, 3.852, 2.859], [5.349, 6.133, 8.625], [13.173, 7.424, 5.504], [6.12, 2.706, 13.732], [13.207, 11.045, 9.048], [11.647, 5.286, 2.44], [1.933, 13.137, 1.773], [12.836, 6.929, 9.034], [1.589, 4.46, 7.31], [3.433, 10.897, 12.222], [11.978, 7.694, 12.746], [9.752, 10.135, 7.986], [13.619, 0.998, 10.35], [1.909, 5.359, 3.613], [11.376, 3.855, 12.132], [2.905, 1.42, 5.457], [10.981, 1.789, 4.948], [13.572, 11.723, 13.07], [11.449, 11.326, 5.389], [13.726, 0.016, 6.433]]}}, "run_times": ["melt and quench on a learned NEP in LAMMPS, and an anneal on PET-MAD-S 1.6, 6 runs (100 atoms): 1,102 to 1,554 s each on 4 vCPUs (AMD EPYC).", "r²SCAN+rVV10 relaxation in VASP, 6 runs (100 atoms): 507 to 854 s each on 16 vCPUs (AMD EPYC, Intel Xeon).", "r²SCAN response to a field in VASP, with no result, 2 runs: 57 to 80 s each on 16 vCPUs (AMD EPYC).", "r²SCAN+rVV10 elastic constants in VASP, 6 runs (100 atoms): 737 to 1,215 s each on 16 vCPUs (AMD EPYC, Intel Xeon).", "HSE06 levels in VASP, 4 runs (100 atoms): 126 to 149 s each on 16 vCPUs (AMD EPYC).", "r²SCAN optical spectrum in VASP, 4 runs (100 atoms): 361 to 789 s each on 16 vCPUs (AMD EPYC, Intel Xeon).", "r²SCAN response to a field in VASP, 2 runs (100 atoms): 1,627 to 1,932 s each on 16 vCPUs (AMD EPYC, Intel Xeon).", "r²SCAN+rVV10 force constants in VASP, 2 runs (100 atoms): 588 to 713 s each on 16 vCPUs (AMD EPYC, Intel Xeon)."]}